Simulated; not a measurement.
{"formula": "Ga2O3", "crystal": "β-Ga2O3", "space_group": "C2/m", "property": "how much a point defect lowers the lattice thermal conductivity", "of": {"defect": "Mo on Ga's site", "site": "4i (0.0907, 0, 0.295)", "charge": 1, "unpaired_electrons": 2, "guest's_distance_from_that_site_in_r²SCAN_Å": 0.23, "masses_amu": {"Mo": 96.0, "Ga": 69.7}, "1e20_per_cm3_as_percent_of_the_atoms": 0.11}, "series": ["Defects on Ga's site in β-Ga2O3, at a charge of +1, as scatterers of heat", "Mo on Ga's site in β-Ga2O3, at each charge, as a scatterer of heat", "Mo on Ga's site in different crystals, at a charge of +1, as a scatterer of heat"], "method": {"programs": "VASP 6.6.1 for the forces, phono3py 4.13 for three-phonon scattering and the Boltzmann equation, FourPhonon 1.3 for four-phonon scattering, and our own scripts for the sum over the three lowest branches, isotope scattering (by Tamura's formula), relaxations, force constants and T-matrix", "steps": ["The defect's spin and starting structure were taken from a separate search of ours in VASP, among several structures.", "It was relaxed in r²SCAN in supercells of 90 and 160 sites, and from r²SCAN's structure in HSE06 and in PBEsol in 90, each at that method's own lattice constants, in a uniform background charge, with its spin held. Its distances and stretching constants are given for the large supercell in r²SCAN, and for the small one in the other two. ", "In each of those, force constants were calculated for the guest and its first neighbours, and for any far-moved or spin-bearing atoms and their neighbours, by moves of ±0.02 Å, with symmetry used for equivalent atoms. In r²SCAN's small supercell that was done for the nearest 15 atoms, out to about the second neighbours, and every method takes the outer ones' part from there. HSE06 and PBEsol take the change from the small supercell to the large one from r²SCAN. Further out, to about 9 Å, the change in the force constants comes from the defect's strain and the pure crystal's third-order constants.", "Each phonon's rate of scattering is the T-matrix's, which holds to all orders for one defect in an endless crystal (after Mingo and others, 2010). It's averaged over the defect's orientations, multiplied by the concentration, and added to the phonon's other rates. A rate that is given for a frequency is a weighted mean over the phonons within about 12% of it, each scaled to it as the fourth power (or within about 20% and as the square, for the pure crystal's). So near a sharp resonance it can be far from the rate at that very frequency. Mass and bonds interfere, so their separate parts don't add up to the whole. A resonance here is a frequency at which one scattering channel's phase shift rises through an odd multiple of π/2, where that channel scatters as strongly as it can. It may be sharp or very broad, and is counted only if the shift goes on by at least 0.1π before it falls back. The shifts are found with the crystal's spectrum smoothed over about 0.2% of its highest frequency, so a resonance that needs a sharper feature of that spectrum, such as a flat band's edge, isn't counted. In 200 tests on coarser grids of frequencies and wavevectors, 96% gave the same result within 3%. In the others the lowest resonance moved by up to 60%, or was found on only one grid.", "The pure crystal was relaxed in each method, at 0 K and with no thermal expansion. HSE06's was relaxed in r²SCAN with the hybrid's change in the forces and stress added, as found in a supercell of 90 atoms.", "Its harmonic force constants come from moving each atom by ±0.02 Å, in r²SCAN in a supercell of 160 atoms. HSE06's and PBEsol's are those, plus the method's own difference from r²SCAN in 90 atoms. Each supercell has one k-point, away from Γ, and a cutoff of 420 eV. The dipoles' long-range part has VASP's Born charges in PBEsol, and the electronic permittivity in r²SCAN from our DFT code. It's multiplied by 1.05 in HSE06 and 0.91 in PBEsol, as fitted to their distant force constants.", "Its third- and fourth-order constants were fitted to the forces in small, randomly shaken supercells, in r²SCAN and in PBEsol. HSE06 has no fit of its own. It takes r²SCAN's, with the third order multiplied by 0.99, the ratio of the two methods' cubic forces in one shaken supercell.", "The conductivity is the lattice's alone, with three-phonon, four-phonon and natural isotope scattering, and is a mean over directions unless one is named. Relaxation times were summed over a mesh of 2,990 wavevectors, except in the three lowest branches, which our own script summed over 6,000 distinct ones that crowd towards Γ. There the three- and four-phonon rates are interpolated, with the three-phonon ones near Γ calculated on meshes two and four times as fine. For longer waves than were calculated, both are taken to fall as the square of the frequency. What the full solution of the Boltzmann equation adds to the relaxation times' result was taken from a mesh of 126 wavevectors, and the tunnelling between branches was added."], "known_error": "This method missed our pass mark against measurements at 300 K. For 11 impurities that give few free carriers, r²SCAN's added thermal resistivity is typically off by a factor of 1.6, either way, where the mark was 1.5. The worst three are off by 2.5 to 3, and the conductivity itself typically by 22%. Of 21 pairs of their samples that differ clearly, 15 are in the right order. A twelfth impurity gave no result. No oxide is in that check. It's much worse for dopants that give free carriers. For five in Si, 3C-SiC and GaN, the measured added resistivity is typically four times r²SCAN's, and can be far more, probably because the carriers' own scattering is left out. So these values aren't those of a crystal with that many free carriers. The change in the force constants is cut off beyond the nearest atoms, in every method alike. Against r²SCAN's own forces for a frozen sound wave, on ten dopants, that put the bonds' part of the scattering off by about 10% in the middle of the acoustic band, and by a typical factor of 1.5 (2.7 at worst) at the lowest frequencies tested, either way. Against published calculations of 12 defects, r²SCAN's added resistivity is within 40% for nine. For three shallow dopants it's about two to four times smaller than theirs, which we haven't explained."}, "results": {"r²SCAN": {"mean_conductivity_at_300_K_without_free_carriers_W_per_m_K": {"pure": 19.0, "1e17 per cm³": 19.0, "1e18 per cm³": 18.9, "1e19 per cm³": 17.7, "1e20 per cm³": 13.6, "1e21 per cm³": 7.08}, "defects_per_cm3_that_lower_it_by": {"a tenth": 1.7e+19, "half": 4.2e+20}, "with_1e20_defects_per_cm3": {"fall_at_300_K_percent": 29, "added_thermal_resistivity_at_300_K_m_K_per_kW": 21, "conductivity_at_300_K_with_part_of_the_scattering_W_per_m_K": {"the change of mass alone": 18.7, "the change of the bonds alone": 13.9}, "other_conductivities_W_per_m_K": {"along a, at 300 K": {"pure": 14.1, "with_defects": 9.89}, "along b, at 300 K": {"pure": 24.5, "with_defects": 17.1}, "across a and b, at 300 K": {"pure": 18.6, "with_defects": 13.8}, "at 200 K": {"pure": 32.5, "with_defects": 20.0}, "at 400 K": {"pure": 13.6, "with_defects": 10.5}, "at 600 K": {"pure": 8.71, "with_defects": 7.24}, "with boundaries that limit free paths to 20 nm, at 300 K": {"pure": 6.17, "with_defects": 5.31}, "with boundaries that limit free paths to 100 nm, at 300 K": {"pure": 10.2, "with_defects": 7.75}, "with boundaries that limit free paths to 1000 nm, at 300 K": {"pure": 15.0, "with_defects": 10.4}}, "below_which_half_of_the_heat_is_carried_by_relaxation_times_at_300_K": {"frequency_THz": {"pure": 2.3}, "free_path_nm": {"pure": 79}}, "mean_scattering_rates_of_phonons_at_300_K_per_ns": {"1 THz": {"by_the_defects": 2.5, "by_their_mass_alone": 0.012, "by_their_bonds_alone": 2.1, "in_the_pure_crystal": 16}, "1.5 THz": {"by_the_defects": 93, "by_their_mass_alone": 0.066, "by_their_bonds_alone": 35, "in_the_pure_crystal": 36}, "2 THz": {"by_the_defects": 150, "by_their_mass_alone": 0.29, "by_their_bonds_alone": 150, "in_the_pure_crystal": 63}, "3 THz": {"by_the_defects": 70, "by_their_mass_alone": 2.6, "by_their_bonds_alone": 81, "in_the_pure_crystal": 130}, "4 THz": {"by_the_defects": 52, "by_their_mass_alone": 11, "by_their_bonds_alone": 50, "in_the_pure_crystal": 210}, "6 THz": {"by_the_defects": 49, "by_their_mass_alone": 8.9, "by_their_bonds_alone": 43, "in_the_pure_crystal": 320}}}, "lowest_resonance": {"frequency_THz": 1.6}, "the_guest's_neighbours": [{"to": "1 O", "distance_Å": 1.86, "stretching_constant_eV_per_Å2": 19.2}, {"to": "1 O", "distance_Å": 1.92, "stretching_constant_eV_per_Å2": 15.4}, {"to": "2 O", "distance_Å": 1.93, "stretching_constant_eV_per_Å2": 14.3}], "Ga's_neighbours_in_the_pure_crystal": [{"to": "3 O", "distance_Å": 1.84, "stretching_constant_eV_per_Å2": 13.2}, {"to": "1 O", "distance_Å": 1.87, "stretching_constant_eV_per_Å2": 10.5}], "principal_stiffnesses_against_moving_that_atom_alone_eV_per_Å2": {"Mo": [17.9, 26.5, 36.5], "Ga in the pure crystal": [19.5, 24.7, 26.8]}}, "HSE06": {"mean_conductivity_at_300_K_without_free_carriers_W_per_m_K": {"pure": 16.4, "1e17 per cm³": 16.4, "1e18 per cm³": 16.3, "1e19 per cm³": 15.4, "1e20 per cm³": 12.1, "1e21 per cm³": 6.65}, "defects_per_cm3_that_lower_it_by": {"a tenth": 2e+19, "half": 5.2e+20}, "with_1e20_defects_per_cm3": {"fall_at_300_K_percent": 26, "added_thermal_resistivity_at_300_K_m_K_per_kW": 21, "conductivity_at_300_K_with_part_of_the_scattering_W_per_m_K": {"the change of mass alone": 16.2, "the change of the bonds alone": 12.4}, "other_conductivities_W_per_m_K": {"along a, at 300 K": {"pure": 12.1, "with_defects": 8.93}, "along b, at 300 K": {"pure": 20.9, "with_defects": 15.1}, "across a and b, at 300 K": {"pure": 16.3, "with_defects": 12.4}, "at 200 K": {"pure": 27.7, "with_defects": 17.9}, "at 400 K": {"pure": 11.8, "with_defects": 9.33}, "at 600 K": {"pure": 7.61, "with_defects": 6.49}, "with boundaries that limit free paths to 20 nm, at 300 K": {"pure": 5.65, "with_defects": 4.91}, "with boundaries that limit free paths to 100 nm, at 300 K": {"pure": 9.04, "with_defects": 7.03}, "with boundaries that limit free paths to 1000 nm, at 300 K": {"pure": 13.1, "with_defects": 9.35}}, "below_which_half_of_the_heat_is_carried_by_relaxation_times_at_300_K": {"frequency_THz": {"pure": 2.2}, "free_path_nm": {"pure": 74}}, "mean_scattering_rates_of_phonons_at_300_K_per_ns": {"1 THz": {"by_the_defects": 1.9, "by_their_mass_alone": 0.012, "by_their_bonds_alone": 1.6, "in_the_pure_crystal": 21}, "1.5 THz": {"by_the_defects": 67, "by_their_mass_alone": 0.065, "by_their_bonds_alone": 26, "in_the_pure_crystal": 47}, "2 THz": {"by_the_defects": 160, "by_their_mass_alone": 0.28, "by_their_bonds_alone": 150, "in_the_pure_crystal": 82}, "3 THz": {"by_the_defects": 68, "by_their_mass_alone": 2.2, "by_their_bonds_alone": 81, "in_the_pure_crystal": 160}, "4 THz": {"by_the_defects": 59, "by_their_mass_alone": 9.8, "by_their_bonds_alone": 56, "in_the_pure_crystal": 280}, "6 THz": {"by_the_defects": 52, "by_their_mass_alone": 9.4, "by_their_bonds_alone": 45, "in_the_pure_crystal": 380}}}, "lowest_resonance": {"frequency_THz": 1.7}, "the_guest's_neighbours": [{"to": "1 O", "distance_Å": 1.85, "stretching_constant_eV_per_Å2": 19.2}, {"to": "3 O", "distance_Å": 1.92, "stretching_constant_eV_per_Å2": 14.9}], "Ga's_neighbours_in_the_pure_crystal": [{"to": "3 O", "distance_Å": 1.84, "stretching_constant_eV_per_Å2": 12.8}, {"to": "1 O", "distance_Å": 1.87, "stretching_constant_eV_per_Å2": 9.9}], "principal_stiffnesses_against_moving_that_atom_alone_eV_per_Å2": {"Mo": [19.8, 27.1, 35.5], "Ga in the pure crystal": [19.4, 24.2, 26.8]}}, "PBEsol": {"no_result": "Its force constants in PBEsol, in the small supercell, leave one distortion unstable, but relaxing along that gained under 1 meV. So either its well is too flat for these force constants to resolve, or the single k-point has softened it, and no harmonic scattering rates can be given."}}, "agreement": "At 300 K, 1e20 of these defects per cm³ lower the mean conductivity by 29% in r²SCAN and 26% in HSE06. So the methods agree closely on the added resistivity, whose largest value is 1.02 times the smallest. Beside that of the Ga that it replaces, the guest's mean stiffness is 14% higher in r²SCAN and 17% higher in HSE06. In r²SCAN and HSE06 the change of the bonds alone scatters more than that of mass. The lowest resonance is at 1.6 THz in r²SCAN and 1.7 THz in HSE06.", "structure": {"host": {"cell_in_Å": {"r²SCAN": {"a": 12.276, "b": 3.047, "c": 5.822, "β": 103.8}, "HSE06": {"a": 12.285, "b": 3.042, "c": 5.807, "β": 103.736}, "PBEsol": {"a": 12.273, "b": 3.049, "c": 5.811, "β": 103.733}}, "sites_in_r²SCAN": [["Ga", "4i", 0.0907, 0.0, 0.295], ["Ga", "4i", 0.3412, 0.0, 0.1853], ["O", "4i", 0.1647, 0.0, 0.6094], ["O", "4i", 0.1733, 0.0, 0.0629], ["O", "4i", 0.4963, 0.0, 0.7561]], "starting_structure": "a measured one from the Crystallography Open Database"}, "the_guest's_place_in_r²SCAN_as_fractions_of_the_cell": [0.11, 0.0, 0.309], "nearby_atoms_in_r²SCAN_in_Å_from_the_guest_with_x_along_a_and_y_in_the_plane_of_a_and_b": [["Mo", 0.0, 0.0, 0.0], ["O", 0.29, 0.0, 1.84], ["O", 1.19, 0.0, -1.51], ["O", -1.19, -1.48, -0.35], ["O", -1.19, 1.48, -0.35], ["O", 2.55, -1.47, 0.44], ["O", 2.55, 1.48, 0.44], ["Ga", -0.22, 3.07, -0.07], ["Ga", -0.22, -3.07, -0.07], ["Ga", 3.1, 0.0, -0.76], ["Ga", -0.13, -1.57, 2.97], ["Ga", -0.13, 1.57, 2.97]]}, "notes": {"on all the methods": ["These values are for this defect alone, spread at random, with no clusters or precipitates. The higher concentrations may be far more than the crystal can dissolve.", "A charged defect comes with free carriers or with other defects that balance its charge, and their own scattering is left out, as is any heat that carriers conduct. For a shallow dopant, the free carriers can scatter more than the dopant does.", "The charge's pull on the ions is included only within the supercell. In 16 tests in r²SCAN, carrying it on to 11 Å by Coulomb's law typically raised the added resistivity by about 10% (from −4 to +21%), so it's probably a little low here, unless other charges screen that pull. The rates at the lowest frequencies typically rose by half, and at most nearly threefold, while some others fell. In 56 more tests it moved the lowest resonance by over 10% in about a tenth, and at most by a factor of two.", "Scattering by the defect's spin, or by its hopping between equivalent distortions, is left out.", "Spin–orbit coupling is left out.", "In r²SCAN, the added resistivity at 1e20 per cm³ changes by 3.7% without the finest mesh of wavevectors, by relaxation times, and by 2.3% if the second neighbours' own force constants come from the strain alone.", "One of the pure crystal's shear moduli can be found from its long waves in two ways, which elasticity requires to agree. As speeds of sound, they differ by 8% in r²SCAN, probably from errors in the supercell's most distant force constants. ", "The pure crystal's own force constants and scattering rates were calculated once beforehand, in 1,291 core-hours, which the runs below leave out.", "VASP prints its BRMIX warning once in a charged cell's first, rough run, since that starts from neutral atoms' density. That one is harmless."]}, "run_times": ["r²SCAN relaxation in VASP, 4 runs (90 to 160 atoms): 774 to 3,042 s each on 32 vCPUs (AMD EPYC, Intel Xeon).", "r²SCAN force constants in VASP, 9 runs (90 to 160 atoms): 1,843 to 10,417 s each on 32 vCPUs (AMD EPYC, Intel Xeon).", "the change in the force constants, and the supercell's stability, 5 runs: 2 s each on 4 vCPUs (AMD EPYC, Intel Xeon).", "the change in the force constants, matched between the supercells, 2 runs: 1 to 2 s each on 4 vCPUs (Intel Xeon).", "the T-matrix, and the Boltzmann equation in phono3py, 2 runs: 109 to 131 s each on 16 vCPUs (Intel Xeon).", "the scattering's phase shifts, for any resonances, 2 runs: 58 to 65 s each on 16 vCPUs (Intel Xeon).", "HSE06 relaxation in VASP, 2 runs (90 atoms): 1,473 to 4,408 s each on 32 vCPUs (Intel Xeon).", "HSE06 single point, with the orbitals' phases, in VASP (90 atoms): 1,508 s on 32 vCPUs (Intel Xeon).", "HSE06 force constants in VASP, 4 runs (90 atoms): 5,040 to 7,074 s each on 32 vCPUs (AMD EPYC, Intel Xeon).", "PBEsol relaxation in VASP, 2 runs (90 atoms): 992 to 1,332 s each on 16 vCPUs (AMD EPYC, Intel Xeon).", "PBEsol force constants in VASP, 3 runs (90 atoms): 1,495 to 4,148 s each on 16 vCPUs (AMD EPYC, Intel Xeon)."]}